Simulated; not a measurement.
{"formula": "AgInSeS", "space_group": "Cc", "property": "point defect", "of": {"defect": "S on Se's site"}, "method": {"name": "r²SCAN+rVV10 supercell at one k-point, searched from several starting structures in PBEsol, corrected for its size, and set against HSE06's band edges", "program": "VASP 6.6.1, with our DFT code for the band edges and the permittivity, and pydefect 0.10.1 for the correction", "known_error": "This sort of defect wasn't checked systematically, but donors' levels deeper than 0.1 eV were 0.4 eV from measured ones on average, and anion vacancies' 0.6 eV; formation energies were 0.5 eV off for Schottky and Frenkel pairs, nearly all in halides, and a like calculation of neutral oxygen vacancies was 0.8 eV off."}, "notes": ["Charges from +2 to −2 were calculated, in a supercell of 48 atoms whose images lie 11.1 Å apart. There, at one mean-value k-point, away from Γ, VASP relaxed 13 defect structures with PBEsol, and then, with r²SCAN+rVV10, the best at each charge that the defect held. A relaxation stops, often at its first step in the second functional, once it is predicted to gain under 4 meV more in the first or 8 meV in the second, and that gain is counted. One that runs out of steps may have up to 50 meV left. The size correction (after Kumagai and Oba) uses a static permittivity of 10.2 to 11.0 by axis.", "An electron that might trap itself beside it wasn't sought. Only the nearest neighbours are listed, so longer bonds may be left out.", "The remaining notes are on the crystal's structure and ground state.", "r²SCAN+rVV10 puts Cu's and Ag's filled d levels too high, so such a compound's gap is typically 0.6 to 1.1 eV too narrow, and can close."], "caution": "Some of these results are doubtful; see the notes after them.", "structure": {"cell": {"a": 8.453, "b": 8.481, "c": 7.111, "beta": 126.01}, "sites": [["Ag", "4a", 0, 0.1519, 0], ["In", "4a", 0.0113, 0.3753, 0.504], ["Se", "4a", 0.1328, 0.1187, 0.746], ["S", "4a", 0.1329, 0.3884, 0.2602]], "relaxed_in": "r²SCAN+rVV10", "starting_structure": "a calculated one from the Open Quantum Materials Database"}, "values": {"stable_charges": null, "transition_levels": null, "formation_energy_with_fermi_level_at_valence_band_top_eV": null, "formation_energy_with_fermi_level_in_mid_gap_eV": null}, "ground_state": {"method": "r²SCAN+rVV10", "program": "our DFT code", "energy_above_hull_meV_per_atom": 5, "magnetic_order": "none"}, "notes_on_the_results": {"notes": ["The band edges are HSE06's, by our DFT code, 1.2 eV apart. Aligned by the mean electrostatic potential, HSE06's valence-band top lies 0.39 eV below r²SCAN+rVV10's, and its conduction-band bottom 0.23 eV above r²SCAN+rVV10's, whose gap is 0.60 eV with the supercell's settings. Unless it is said below, a deep level stays put while those edges move, so its depth changes by that edge's shift.", "The defect's levels aren't settled, since at a charge of +2 the whole cell rearranged. Started from the same rearrangement, the perfect supercell gains nothing that matters in PBEsol, so the rearrangement is the defect's own, and reaches too far for this cell.", "The study goes on without counting those runs of the defect, so none of the numbers below is settled. That leaves no calculated state at a charge of +2, though one there may be stable. It may lie far lower, so any formation energy below may be far too high, and any charge beyond those that were calculated is a guess. The states that are counted give no level in the gap.", "At a charge of 0, it has 2 In at 2.49 Å and 2 Ag at 2.53 to 2.59 Å, where Se had 2 In at 2.59 Å and 2 Ag at 2.64 to 2.70 Å.", "Formation energy, not settled: 0.04 eV with the Fermi level in mid-gap (0.04 eV at the valence-band top and 0.04 eV at the conduction-band bottom), under the conditions of growth that favour the defect most, with chemical potentials, counted from the elements at 0 K, of −0.18 eV for S and −0.05 eV for Se, in equilibrium with solid Ag₂Se from the Materials Project and solid AgIn₅S₈ from the Materials Project. These energies put the crystal 5 meV per atom above its competing phases of other formulas, which is within the functional's error, so it is taken as level with them, which narrows the chemical potentials' range or fixes them.", "At a charge of +2 at least one starting structure didn't settle, or rearranged the whole cell, and is left out.", "These further numbers aren't settled. A state at a charge of +2 isn't counted, since the whole cell rearranged. If it is counted, then by r²SCAN+rVV10's own states, at +2 and 0, the uncounted state at a charge of +2 misses being stable by 1.64 eV."]}, "run_times": {"this_property": ["Our DFT code, r²SCAN single point, 2 runs (8 atoms): 11 s (48 k-points) and 23 s (200 k-points) on 4 vCPUs (AMD EPYC).", "Our DFT code, r²SCAN single point with band energies (8 atoms, 120 k-points, bands at 172 k-points): 20 s on 16 vCPUs (AMD EPYC).", "Our DFT code, r²SCAN single point with band energies, 2 runs (8 atoms): 12 s (100 k-points, bands at 4 k-points) and 19 s (120 k-points, bands at 5 k-points) on 4 vCPUs (AMD EPYC).", "Our DFT code, HSE06 single point with band energies (8 atoms, 75 k-points, bands at 1 k-point): 78 s on 16 vCPUs (AMD EPYC).", "Our DFT code, r²SCAN DFPT Γ-point phonons, permittivity and Born charges with their ground state (8 atoms, 200 k-points, further k-points of its own for the field's response): 2.6 min on 16 vCPUs (AMD EPYC).", "pydefect, finite-size charge corrections, 13 runs: 2 to 3 s each on 4 vCPUs, summing to 37 s.", "Its runs, timed or not, include those on the perfect crystal, and any on an element, but not those behind its hull of competing phases."]}}